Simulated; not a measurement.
{"conductor": "Mo (bcc)", "grain_boundary": "asymmetric 52.2° boundary (3 -4 0)/(2 -11 10) (Σ75)", "guest": "C", "series": ["One C atom in each repeat of the asymmetric 52.2° boundary (3 -4 0)/(2 -11 10) (Σ75) of Mo (bcc)"], "method_of_the_energies": "Plane-wave PAW DFT in our DFT code, at 0 K, without vibrations or spin–orbit coupling. The periodic cell has 296 atoms, and two boundaries about 16 Å apart, which an inversion makes alike. r²SCAN relaxed its atoms (to 0.015 eV/Å, on a coarser mesh, and without the program's test for saddles) and its third vector. The energies are single points on a mesh of 14 k-points in the whole zone, in a single layer along the normal, with a Gaussian smearing of 0.15 eV extrapolated to none, and with the search for lower electronic states on. Those in PBEsol and RPBE are on r²SCAN's structures, scaled evenly to each method's own bulk volume. The plane waves fade out smoothly around 540 eV in r²SCAN, 510 eV in PBEsol and 510 eV in RPBE. The segregation energy is the cost of moving the guest to the boundary from the perfect crystal, so a negative one favours the boundary. In the perfect crystal the guest has the lowest of 2 forms that r²SCAN relaxed, in holes that a learned potential proposed or in an atom's place. That cell is fixed, and has 144 sites and 64 k-points. Any of the host's atoms that are gained or lost count at the bulk's energy. The clean boundary has the same cutoffs and k-points.", "method_of_the_resistance": "Landauer transmission at zero bias between two semi-infinite perfect crystals, from plane-wave PAW DFT in our DFT code, in r²SCAN, PBEsol and LAK (the meta-GGA of Lebeda, Aschebrock and Kümmel), all on one structure. The junction's potential comes from a slab of 437 atoms, with about 15 Å or more of each crystal, k-points that span 38 Å or more, a Gaussian smearing of 0.1 eV and no search for lower electronic states. Each crystal's potential comes from a bulk run of its own. The plane waves fade out smoothly around 540 eV in r²SCAN, 510 eV in PBEsol and 570 eV in LAK. The conductance per area, G, is averaged over the electrons' energies at 300 K, with the atoms at rest, and is summed over 32 inequivalent k-points in r²SCAN, on a fixed mesh of 10×6. With G₁ and G₂ the perfect crystals' ballistic conductances, the specific resistance is 1/G − (1/G₁ + 1/G₂)/2, a formula that takes the arriving electrons' directions to be randomised. 1 fΩ m² is 10⁻¹⁵ Ω m². The junction is one boundary of the periodic cell, cut midway to the next on each side, and not relaxed again. The program's second, refined self-consistent run was left out.", "structure_found_by": "The clean boundary is the lowest that r²SCAN relaxed after a search on learned potentials. The learned potential PET-MAD relaxed one C atom in each of 250 of the boundary's holes, which gave 140 unlike sites that lie within 4 Å of its plane and beside a disturbed atom. This series takes that potential's three lowest, and others spread evenly over its ranks. This one was number 11 from the lowest, and r²SCAN relaxed it, with no annealing. The guests repeat with the cell.", "tests": "For three lone O and C atoms at such boundaries in Ru and Cu, finer meshes at the boundary changed the segregation energy by at most 0.025 eV (2.5%). A finer sum over k-points, with 15 Å of each crystal in place of 11, changed the added resistance by at most 3% of itself. Thicker grains weren't tested with a guest. Without one, grains about 1.7 times as thick changed the resistance by 7% in MoSi2, by 4% in Cu and by under 2% in seven other conductors. On 15 ordered grain boundaries in 11 conductors, 25 Å of each crystal in the slab changed the resistance by at most 0.5%. As a second code, SIESTA with TBtrans repeated 21 of our smaller general boundaries and faults in PBEsol, on the same structures and by the same formula. Of those, 9 had guests, and all were drawn at random. Our DFT code's whole resistance differed from SIESTA's by a median 0.9%, and by at most 19%.", "lab_check": "We found no usable measurement of what a known amount of an impurity adds to a boundary's resistance. On elemental metals' clean boundaries this method missed its lab check, as in earlier studies, since real polycrystals resisted up to several times as much. These energies haven't been compared with measurements.", "geometry": {"chosen": "At random, from the boundaries with unlike planes on the two sides that fit a small periodic cell, are turned by over 15° and lie over 10° from a symmetric one, leaving out those near Σ3 to Σ11. It stands for a general boundary, but isn't a draw from a real film's.", "lower grain": {"plane": "(3 -4 0)", "along_x": "[0 0 -1]"}, "upper grain": {"plane": "(2 -11 10)", "along_x": "[-1 -2 -2]"}, "disorientation_deg": 52.2, "that_smallest_equivalent_rotation's_axis_from_the_boundary's_normal_deg": 90, "sigma": 75, "largest_strain_of_either_grain_in_the_plane_percent": 0.0, "r²SCAN_lattice_constants_A": [3.151, 3.151, 3.151]}, "guests_per_nm2": 0.67, "segregation_energy_eV": {"r²SCAN": -1.65, "PBEsol": -1.62, "RPBE": -1.47}, "resistance": {"r²SCAN": {"specific_resistance_fOhm_m2": 0.985, "conductance_per_fOhm_m2": 0.5453, "perfect_crystal's_ballistic_conductance_per_fOhm_m2": {"lower grain": 1.19, "upper grain": 1.17}, "percent_of_channels_reflected": {"lower grain": 54.1, "upper grain": 53.3}, "percent_that_must_reflect_for_want_of_a_channel_at_the_same_wavevector_of_this_cell": {"lower grain": 6.0, "upper grain": 4.0}, "change_in_the_resistance_on_every_other_k_point_percent": -0.3}, "PBEsol": {"specific_resistance_fOhm_m2": 0.944, "conductance_per_fOhm_m2": 0.5662, "perfect_crystal's_ballistic_conductance_per_fOhm_m2": {"lower grain": 1.22, "upper grain": 1.21}, "percent_of_channels_reflected": {"lower grain": 53.8, "upper grain": 53.1}, "percent_that_must_reflect_for_want_of_a_channel_at_the_same_wavevector_of_this_cell": {"lower grain": 5.0, "upper grain": 4.0}, "change_in_the_resistance_on_every_other_k_point_percent": -0.1}, "LAK": {"specific_resistance_fOhm_m2": 1.04, "conductance_per_fOhm_m2": 0.5201, "perfect_crystal's_ballistic_conductance_per_fOhm_m2": {"lower grain": 1.15, "upper grain": 1.13}, "percent_of_channels_reflected": {"lower grain": 54.6, "upper grain": 53.9}, "percent_that_must_reflect_for_want_of_a_channel_at_the_same_wavevector_of_this_cell": {"lower grain": 6.0, "upper grain": 4.0}, "change_in_the_resistance_on_every_other_k_point_percent": -0.2}}, "its_range_across_methods_as_percent_of_their_mean": 10.0, "resistivity_that_one_such_boundary_across_a_line_every_10_nm_would_add_uOhm_cm": {"r²SCAN": 9.85, "PBEsol": 9.44, "LAK": 10.4}, "the_clean_boundary": {"r²SCAN_energy_J_m2": 2.03, "specific_resistance_fOhm_m2": {"r²SCAN": 0.945, "PBEsol": 0.906, "LAK": 0.999}}, "added_resistance": {"fOhm_m2": {"r²SCAN": 0.04, "PBEsol": 0.038, "LAK": 0.044}, "as_percent_of_the_clean": {"r²SCAN": 4.3, "PBEsol": 4.1, "LAK": 4.4}, "agreement": "Every method has the resistance rise.", "fOhm_m2_on_every_other_k_point": {"r²SCAN": 0.04, "PBEsol": 0.038, "LAK": 0.044}}, "the_boundary": {"about": "In r²SCAN, against the perfect crystal with as many atoms. An atom is disturbed if its dozen or so nearest neighbours lie, as a root mean square, over 0.27 Å from their places on either side. Those counts, the distances and the holes are of the host's atoms alone. A guest's neighbours reach to 1.25 times its shortest bond to another element, allowing for the atoms' sizes.", "guests": [{"height_over_the_boundary's_plane_A": -1.9, "neighbours_A": [["Mo", 2.09], ["Mo", 2.12], ["Mo", 2.12], ["Mo", 2.12], ["Mo", 2.21], ["Mo", 2.24]], "Voronoi_volume_A3": 10.1, "Bader_charge_e": -1.52}], "the_guest_in_the_bulk": {"sort": "an added atom", "neighbours_A": [["Mo", 1.95], ["Mo", 1.95], ["Mo", 2.18], ["Mo", 2.18], ["Mo", 2.18], ["Mo", 2.18]], "Voronoi_volume_A3": 9.2, "Bader_charge_e": -1.56}, "farthest_that_a_host_atom_moved_A": 1.13, "with_the_guests": {"repeat's_area_A2": 148.9, "excess_volume_A3_per_A2": 0.26, "disturbed_atoms_per_nm2": 31.6, "thickness_of_their_layer_A": 6.5, "change_in_pairs_within_3.8_A_per_nm2": {"Mo–Mo": -5.4}, "shortest_distances_A": {"Mo–Mo": {"here": 2.46, "in_the_bulk": 2.73}}, "roomiest_hole's_distance_to_its_atoms_A": {"here": 2.22, "in_the_bulk": 1.76}}, "clean": {"repeat's_area_A2": 148.9, "excess_volume_A3_per_A2": 0.23, "disturbed_atoms_per_nm2": 31.6, "thickness_of_their_layer_A": 5.2, "change_in_pairs_within_3.8_A_per_nm2": {"Mo–Mo": -7.4}, "shortest_distances_A": {"Mo–Mo": {"here": 2.39, "in_the_bulk": 2.73}}, "roomiest_hole's_distance_to_its_atoms_A": {"here": 2.23, "in_the_bulk": 1.76}}}, "structure": {"repeat_in_the_plane_A": [[9.4523, 0.0, 0.0], [-3.1508, 15.7539, 0.0]], "lower_crystal": {"fills_the_heights_below_A": -0.158, "vectors_A": [[-3.1508, 0.0, 0.0], [0.0, -15.7539, 0.0], [1.5754, -2.2055, 0.3151]], "atoms_A": [["Mo", 4.726, 7.877, 0.0]]}, "atoms_between_A": [["Mo", 1.577, 7.878, -0.005], ["Mo", -1.575, 7.877, 0.0], ["Mo", 4.724, 7.876, 0.005], ["Mo", 3.18, 5.698, 0.305], ["Mo", 0.026, 5.696, 0.307], ["Mo", 6.321, 5.7, 0.308], ["Mo", 1.613, 3.488, 0.606], ["Mo", 4.761, 3.491, 0.608], ["Mo", 7.91, 3.487, 0.615], ["Mo", 3.163, 1.26, 0.915], ["Mo", 6.317, 1.26, 0.925], ["Mo", 0.013, 1.254, 0.927], ["Mo", -1.598, 14.803, 1.262], ["Mo", 1.556, 14.797, 1.266], ["Mo", 4.703, 14.804, 1.27], ["Mo", 6.257, 12.623, 1.56], ["Mo", -0.04, 12.595, 1.589], ["Mo", 3.104, 12.593, 1.601], ["Mo", -1.596, 10.381, 1.896], ["Mo", 4.671, 10.379, 1.898], ["Mo", 1.537, 10.369, 1.921], ["Mo", 0.001, 8.174, 2.243], ["Mo", 6.296, 8.184, 2.246], ["Mo", 3.157, 8.171, 2.252], ["Mo", 7.913, 6.016, 2.547], ["Mo", 1.619, 6.006, 2.551], ["Mo", 4.766, 6.006, 2.554], ["Mo", 0.062, 3.819, 2.791], ["Mo", 6.359, 3.824, 2.792], ["Mo", 3.208, 3.813, 2.795], ["Mo", 4.767, 1.563, 3.061], ["Mo", 1.604, 1.562, 3.083], ["Mo", 7.913, 1.563, 3.084], ["Mo", -0.053, 15.101, 3.468], ["Mo", 3.1, 15.096, 3.493], ["Mo", 6.238, 15.103, 3.5], ["Mo", -1.642, 12.964, 3.788], ["Mo", 1.491, 12.92, 3.787], ["Mo", 4.628, 12.975, 3.812], ["Mo", 6.236, 10.814, 3.93], ["Mo", -0.071, 10.712, 4.09], ["Mo", 3.074, 10.69, 4.103], ["Mo", 1.618, 8.455, 4.493], ["Mo", -1.63, 8.492, 4.518], ["Mo", 4.782, 8.448, 4.564], ["Mo", 0.097, 6.255, 4.788], ["Mo", 6.383, 6.249, 4.832], ["Mo", 3.235, 6.262, 4.848], ["Mo", 8.008, 4.11, 4.981], ["Mo", 4.855, 4.083, 4.997], ["Mo", 1.711, 4.101, 5.002], ["Mo", 3.273, 1.868, 5.129], ["Mo", 6.415, 1.876, 5.137], ["Mo", 0.099, 1.889, 5.158], ["C", 6.24, 9.552, 5.631], ["Mo", 1.401, 15.389, 5.689], ["Mo", -1.8, 15.359, 5.812], ["Mo", 4.514, 15.385, 5.998], ["Mo", -0.206, 13.298, 6.069], ["Mo", 6.052, 13.247, 6.073], ["Mo", 2.914, 13.254, 6.098], ["Mo", 4.6, 10.98, 6.147], ["Mo", -1.81, 11.04, 6.18], ["Mo", 1.416, 11.045, 6.208], ["Mo", -0.015, 8.712, 6.55], ["Mo", 3.296, 8.755, 6.835], ["Mo", 8.096, 6.443, 7.128], ["Mo", 1.889, 1.859, 7.172], ["Mo", 6.588, 4.231, 7.195], ["Mo", 4.89, 6.356, 7.2], ["Mo", 1.808, 6.595, 7.204], ["Mo", 3.392, 4.122, 7.208], ["Mo", 5.1, 1.868, 7.21], ["Mo", 0.345, 4.36, 7.245], ["Mo", 8.26, 2.14, 7.278], ["Mo", 6.435, 8.486, 7.415], ["Mo", 1.491, 9.503, 8.428], ["Mo", -1.123, 10.289, 8.434], ["Mo", -2.154, 13.229, 8.437], ["Mo", 3.084, 11.7, 8.442], ["Mo", 5.655, 11.072, 8.442], ["Mo", 0.455, 12.433, 8.46], ["Mo", 4.6, 13.944, 8.529], ["Mo", 1.968, 14.695, 8.545], ["Mo", -0.656, 15.412, 8.69], ["Mo", 9.287, 0.303, 8.89], ["Mo", 6.58, 1.049, 9.156], ["Mo", 3.819, 1.92, 9.345], ["Mo", 1.218, 2.717, 9.388], ["Mo", 5.361, 4.133, 9.477], ["Mo", 8.038, 3.405, 9.497], ["Mo", 2.77, 4.943, 9.57], ["Mo", 6.98, 6.327, 9.631], ["Mo", 0.128, 5.599, 9.639], ["Mo", 4.428, 7.132, 9.739], ["Mo", -0.789, 8.419, 10.107], ["Mo", 1.843, 7.731, 10.108], ["Mo", 6.078, 9.227, 10.243], ["Mo", 3.522, 9.992, 10.401], ["Mo", 0.884, 10.763, 10.605], ["Mo", -1.732, 11.485, 10.636], ["Mo", 5.099, 12.229, 10.681], ["Mo", 2.459, 12.959, 10.75], ["Mo", -0.172, 13.706, 10.81], ["Mo", -2.804, 14.416, 10.908], ["Mo", 3.996, 15.115, 11.04], ["Mo", 4.497, 0.098, 11.173], ["Mo", 1.836, 0.837, 11.281], ["Mo", 8.662, 1.563, 11.393], ["Mo", 6.008, 2.311, 11.526], ["Mo", 3.378, 3.073, 11.631], ["Mo", 0.747, 3.802, 11.717], ["Mo", 7.551, 4.53, 11.791], ["Mo", 4.954, 5.284, 11.862], ["Mo", 2.338, 5.994, 12.0], ["Mo", -0.3, 6.719, 12.097], ["Mo", 6.542, 7.454, 12.187], ["Mo", 3.958, 8.2, 12.323], ["Mo", 1.328, 8.929, 12.473], ["Mo", -1.285, 9.657, 12.558], ["Mo", 5.572, 10.411, 12.673], ["Mo", 2.968, 11.159, 12.782], ["Mo", 0.327, 11.903, 12.887], ["Mo", -2.298, 12.634, 12.972], ["Mo", 4.523, 13.364, 13.067], ["Mo", 1.89, 14.095, 13.168], ["Mo", -0.748, 14.828, 13.263], ["Mo", 6.063, 15.555, 13.373], ["Mo", 6.584, 0.538, 13.485], ["Mo", 3.937, 1.269, 13.593], ["Mo", 1.301, 2.003, 13.696], ["Mo", 8.125, 2.743, 13.801], ["Mo", 5.495, 3.479, 13.905], ["Mo", 2.876, 4.216, 14.005], ["Mo", 0.24, 4.952, 14.105], ["Mo", 7.068, 5.684, 14.199], ["Mo", 4.46, 6.422, 14.313], ["Mo", 1.842, 7.151, 14.434], ["Mo", -0.782, 7.887, 14.532], ["Mo", 6.06, 8.627, 14.649], ["Mo", 3.447, 9.362, 14.755], ["Mo", 0.83, 10.103, 14.868], ["Mo", -1.793, 10.838, 14.975], ["Mo", 5.036, 11.576, 15.077], ["Mo", 2.411, 12.313, 15.184], ["Mo", -0.216, 13.047, 15.286], ["Mo", 6.61, 13.781, 15.382], ["Mo", 3.976, 14.513, 15.486], ["Mo", 1.338, 15.249, 15.588], ["Mo", 1.855, 0.226, 15.694]], "upper_crystal": {"fills_the_heights_above_A": 15.747, "vectors_A": [[-9.4523, 0.0, 0.0], [3.1508, -15.7539, 0.0], [-2.6256, 0.7352, 0.105]], "atoms_A": [["Mo", 1.855, 0.226, 15.694]]}}, "run_times": ["relaxations of the guest in the boundary's holes, on the learned potential PET-MAD (296 atoms): 658 s on 32 vCPUs (AMD EPYC).", "r²SCAN relaxation of the boundary with its guest, in our DFT code (296 atoms): 31 s on one H200.", "r²SCAN single points of the grains' perfect crystals, in our DFT code, 2 runs (1 atoms): 7 to 11 s each on one H200.", "r²SCAN relaxation of the clean boundary, in our DFT code (294 atoms): 13 s on one H200.", "relaxations of the guest in the perfect crystal's holes, on the learned potential PET-MAD (145 atoms): 44 s on 32 vCPUs (AMD EPYC).", "r²SCAN relaxation of the guest in the perfect crystal, in our DFT code, 2 runs (144 to 145 atoms): 14 to 24 s each on one H200.", "r²SCAN single point of the perfect supercell, in our DFT code, 2 runs (144 atoms): 8 to 79 s each on one H200.", "r²SCAN single point of the guest in the perfect crystal, in our DFT code (145 atoms): 89 s on one H200.", "PBEsol relaxation of the bulk, in our DFT code (1 atoms): 7 s on 16 vCPUs (AMD EPYC).", "PBEsol single point of the guest in the perfect crystal, in our DFT code (145 atoms): 55 s on one H200.", "PBEsol single point of the perfect supercell, in our DFT code (144 atoms): 38 s on one H200.", "RPBE relaxation of the bulk, in our DFT code (1 atoms): 9 s on 16 vCPUs (AMD EPYC).", "RPBE single point of the guest in the perfect crystal, in our DFT code (145 atoms): 60 s on one H100.", "RPBE single point of the perfect supercell, in our DFT code (144 atoms): 38 s on one H200.", "r²SCAN single point of the bicrystal with its guests, in our DFT code (296 atoms): 162 s on one H200.", "PBEsol single point of the bicrystal with its guests, in our DFT code (296 atoms): 91 s on one H200.", "PBEsol single points of the grains' perfect crystals, in our DFT code (1 atoms): 12 s on one H200.", "RPBE single point of the bicrystal with its guests, in our DFT code (296 atoms): 103 s on one H100.", "RPBE single points of the grains' perfect crystals, in our DFT code (1 atoms): 12 s on one H200.", "r²SCAN single point of the bicrystal, in our DFT code (294 atoms): 154 s on one H200.", "PBEsol single point of the bicrystal, in our DFT code (294 atoms): 83 s on one H200.", "RPBE single point of the bicrystal, in our DFT code (294 atoms): 97 s on one H100.", "r²SCAN transmission in our DFT code (437 atoms): 897 s on one H100.", "PBEsol transmission in our DFT code (437 atoms): 839 s on one H100.", "LAK transmission in our DFT code, 2 runs (436 to 437 atoms): 561 to 591 s each on one H200.", "r²SCAN transmission in our DFT code (436 atoms): 521 s on one H200.", "PBEsol transmission in our DFT code (436 atoms): 451 s on one H200.", "r²SCAN relaxation of the boundary with its guests taken out again, in our DFT code (294 atoms): 70 s on one H200."]}